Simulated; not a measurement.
{"formula": "CuFeAlO4", "space_group": "C222_1", "property": "magnetic ground state among collinear orders", "method": {"name": "r²SCAN+U (U = 2.5 eV on Fe)", "program": "dft", "known_error": "On oxides and halides with a U in our tests, it told rightly whether a magnet has a net moment or is an antiferromagnet in 158 of 184, missed measured ordered moments by 0.3 μB on average, and gave an order to 10 of 11 that really have none. Its competing phases and elements may have used any of our builds. Put on one zero, their energies agreed within 0.13 meV per atom in nine of ten, but about one magnetic run in fifty ended in another state."}, "notes": ["The moments are spins alone, and a site's is that within a sphere whose radius is about 0.4 of its atom's shortest bond.", "A label such as O3 counts that element's sites, in the structure's order.", "r²SCAN binds monovalent Cu in oxides too weakly against divalent Cu and the metal, by about 0.1 eV for each Cu atom in our test against measurement. So it makes Cu₂O unstable against CuO and Cu, though the real one is stable."], "caution": "Some of these results are doubtful; see the notes after them.", "values": {"magnetic_order": "antiferromagnetic", "kind_of_order_is_decided_in_this_method": true, "net_moment_μB_per_formula_unit": 0.0, "site_moments_μB": {"Cu": [0.69, -0.69], "Fe": [3.97, -3.97], "O3": [0.19, -0.19], "O1": [0.1, -0.1], "O4": [0.22, -0.22]}, "list_of_orders_from_another_structure_or_filling": [{"order": "spins opposed in half of the Cu–Cu pairs at 2.87 Å, none of the Cu–Fe pairs at 2.88 Å and half at 2.96 Å", "energy_meV_per_magnetic_atom": -1.8}, {"order": "parallel spins", "energy_meV_per_magnetic_atom": 0}, {"order": "spins opposed in half of the Cu–Cu pairs at 2.87 Å, half of the Cu–Fe pairs at 2.88 Å and half at 2.96 Å", "energy_meV_per_magnetic_atom": 4.6}, {"order": "the ground state's order (spins opposed in half of the Cu–Cu pairs at 2.87 Å, half of the Cu–Fe pairs at 2.88 Å and none at 2.96 Å)", "energy_meV_per_magnetic_atom": 5.4}, {"order": "Cu opposed to Fe (spins opposed in none of the Cu–Cu pairs at 2.87 Å, all of the Cu–Fe pairs at 2.88 Å and all at 2.96 Å)", "energy_meV_per_magnetic_atom": 12.9}]}, "structure": {"cell": {"a": 8.036, "b": 8.637, "c": 8.12}, "sites": [["Cu", "8c", 0.1222, 0.1219, 0.1227], ["Fe", "8c", 0.131, 0.3691, 0.3735], ["Al", "4a", 0.754, 0, 0], ["Al", "4b", 0, 0.7352, 0.25], ["O", "8c", 0.12, 0.1285, 0.375], ["O", "8c", 0.1214, 0.3902, 0.1312], ["O", "8c", 0.126, 0.1457, 0.877], ["O", "8c", 0.1324, 0.3836, 0.6209]], "relaxed_in": "r²SCAN+U (U = 2.5 eV on Fe)", "starting_structure": "a calculated one from the Open Quantum Materials Database"}, "ground_state": {"method": "r²SCAN+U", "program": "dft", "energy_above_hull_meV_per_atom": 98}, "notes_on_the_results": {"notes": ["By their coarse meshes of k-points, the list's energies can be several meV off.", "The runs in the list of orders had another structure, spin state or filling of the orbitals than the ground state, so their energies don't measure the coupling of its spins.", "The crystal's relaxation began in space group P4_122 with 28 atoms in the primitive cell, and didn't keep that symmetry.", "Spins are parallel out to 2.83 Å, and opposed in all of the Cu–Cu pairs at 2.85 Å and in none at 2.90 Å. The spins form (001) layers 2.0 Å apart, two up and two down.", "This is the lowest state found from 12 collinear starts. The list's distances and energies, per Cu or Fe atom, are from rougher runs with fewer k-points, on the structure to which parallel spins first relaxed. With the two compared states relaxed and with the full k-points, this state lies 2.1 meV per Cu or Fe atom below parallel spins. The order that is lowest in the list ends 3.4 meV per Cu or Fe atom above this one. The list leaves out further states, from +6.8 up.", "Parallel spins gain 50 meV per Cu or Fe atom by a distortion that changes the crystal's symmetry, to which an opposed order led, and the comparison allows for that.", "The crystal has moments on Cu, which has no U, and in our tests on such compounds the gap in r²SCAN+U was typically a third of HSE06's."]}}